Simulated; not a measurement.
{"material": "amorphous Ge₂₄Sb₁₅Se₄₀Te₂₁", "nominal_atomic_percent": {"Ge": 24.0, "Sb": 15.0, "Se": 40.0, "Te": 21.0}, "how_its_cells_were_made": "A learned potential (a NEP) cooled 6 melts of about 99 atoms (starting temperature 1200 K) at 0.7 K/ps, under 0.3 GPa, and another, PET-MAD, annealed them. VASP, in r²SCAN+rVV10 without spin, then relaxed each glass's atoms and volume at 0 K. The melts were cooled under a load, which was chosen to bring six trial glasses near their measured densities. So fast a quench leaves more disorder than a real glass has, and the composition may really crystallise or unmix.", "cell": "Number 5 of 6. One cell's values scatter about the glass's.", "atoms_in_the_cell": {"Ge": 24, "Sb": 14, "Se": 40, "Te": 21}, "structure": {"method": "A learned potential's quench, last relaxed in r²SCAN+rVV10 by our DFT code.", "cubic_cell_side_angstrom": 14.575, "positions_angstrom": {"Ge": [[3.67, 13.21, 7.04], [3.37, 1.4, 0.49], [8.6, 0.31, 8.15], [10.66, 12.66, 4.21], [10.8, 3.41, 11.03], [11.44, 12.23, 7.72], [1.52, 4.35, 3.42], [12.79, 4.03, 12.69], [12.52, 5.58, 5.27], [0.69, 10.53, 0.71], [2.07, 8.52, 8.19], [0.16, 6.75, 0.33], [4.39, 2.17, 3.5], [12.24, 6.83, 1.21], [2.87, 9.93, 5.0], [12.6, 13.06, 1.19], [3.29, 12.67, 13.44], [13.15, 9.23, 9.22], [7.37, 1.56, 2.57], [14.46, 2.72, 4.34], [1.2, 7.66, 2.49], [1.08, 1.12, 7.24], [13.7, 0.36, 4.34], [4.96, 5.2, 10.66]], "Sb": [[6.83, 11.54, 9.03], [5.01, 5.99, 1.73], [6.62, 1.93, 11.24], [4.39, 9.5, 0.25], [2.78, 0.2, 10.41], [7.26, 11.9, 13.29], [10.21, 10.94, 10.93], [10.57, 14.51, 12.62], [1.72, 4.5, 10.2], [9.11, 5.62, 14.07], [7.64, 4.6, 4.73], [10.54, 6.83, 8.8], [5.2, 6.19, 7.12], [6.68, 12.67, 3.15]], "Se": [[3.7, 4.19, 4.5], [9.51, 5.45, 11.54], [1.43, 13.39, 12.2], [12.19, 11.49, 5.59], [12.46, 3.7, 3.63], [6.22, 1.15, 4.64], [14.48, 13.62, 2.5], [11.67, 0.53, 0.38], [1.28, 8.76, 13.82], [6.5, 6.45, 9.36], [4.05, 3.51, 9.25], [2.65, 6.29, 7.49], [1.03, 9.89, 6.64], [0.25, 9.84, 2.94], [14.55, 13.84, 6.27], [8.47, 12.01, 4.93], [8.95, 3.26, 2.84], [2.76, 0.68, 2.87], [13.5, 11.6, 14.1], [6.07, 13.19, 7.16], [3.09, 6.42, 11.4], [11.08, 11.54, 2.18], [9.94, 12.14, 13.59], [4.9, 14.28, 14.0], [13.18, 11.61, 9.22], [5.98, 4.16, 12.52], [0.6, 8.29, 10.02], [8.26, 14.14, 1.7], [3.68, 8.02, 2.75], [3.28, 12.33, 4.89], [3.44, 1.03, 6.86], [2.55, 12.0, 1.04], [0.19, 3.22, 6.65], [4.52, 10.89, 12.42], [5.53, 2.65, 1.34], [0.76, 6.38, 4.47], [2.35, 12.6, 8.88], [14.21, 5.96, 12.56], [0.59, 1.32, 9.55], [12.2, 8.24, 7.29]], "Te": [[5.37, 9.03, 6.59], [11.11, 0.65, 4.19], [7.96, 13.58, 10.56], [11.29, 0.12, 8.44], [11.73, 8.52, 11.27], [7.86, 9.61, 11.73], [9.94, 4.94, 6.41], [1.75, 4.58, 0.85], [14.29, 1.85, 13.28], [2.19, 2.78, 12.42], [5.86, 7.28, 13.88], [11.5, 4.35, 0.49], [9.39, 10.5, 8.02], [4.29, 9.55, 9.06], [7.25, 6.96, 3.29], [8.24, 2.83, 9.12], [7.03, 10.41, 1.3], [8.53, 1.74, 13.4], [10.33, 8.15, 14.53], [11.53, 7.44, 3.59], [12.3, 4.71, 9.1]]}}, "density": {"method": "The volume that VASP's r²SCAN+rVV10 gave after the learned potential's quench.", "known_error": "It was about 4% under the measured density in 32 chalcogenide glasses and films.", "g_per_cm3": 4.98}, "thermal_conductivity": {"method": "Calculated by the harmonic theory of Allen and Feldman, in r²SCAN+rVV10 without spin, by our plane-wave PAW DFT code. That relaxed the cell's atoms again at its volume, to 0.003 eV/Å, and found its force constants by perturbation theory, at 300 eV and Γ. They were interpolated to 4×4×4 wavevectors, with the long-ranged forces of the Born charges. A mode's diffusivity sums its couplings to the others by the heat flux, and we gave that sum's delta function a Gaussian's standard deviation of 0.35 meV, which is four spacings of the lower half of the modes. The modes have Bose–Einstein statistics, and the structure is frozen at every temperature. Anharmonicity, the long free paths of sound waves, any electrons' heat and a film's interfaces are left out.", "known_error": "It usually reads low, and it failed its check on changes. For about 35 chalcogenide glasses and films at room temperature, it gave a median of about 0.75 of the measured value, and 0.6 to 1.15 for eight in ten. Most bulk selenides read about 0.7, as did Ge₂Sb₂Te₅, the best-measured film, while one laboratory's films and two Te-rich glasses mostly read high. It followed the changes among bulk Ge–Ga–Se glasses, but among like tellurides it did worse than assuming none. Other temperatures are unchecked, and many such glasses soften or crystallise below 600 K.", "at_300_k_w_per_m_k": 0.149, "along_x_y_and_z_at_300_k_w_per_m_k": [0.152, 0.149, 0.146], "by_temperature_w_per_m_k": {"100 K": 0.137, "150 K": 0.144, "200 K": 0.147, "250 K": 0.148, "300 K": 0.149, "400 K": 0.15, "500 K": 0.15, "600 K": 0.151}}, "dielectric_response": {"method": "Perturbation theory in r²SCAN+rVV10 by our DFT code, on one shifted k-point, with the ions' part from the harmonic modes at Γ. One soft mode can dominate that part in a cell.", "known_error": "These weren't checked against measurements, and defect levels in a quenched cell's gap can inflate them. In 99 chalcogenide cells the electronic constant was a median 6% above that of a method in VASP, and the static one 9%. In this cell, the program warned that the k-points may be too few for this response.", "electronic_dielectric_constant": 10.6, "static_dielectric_constant": 21.6, "mean_born_charges_e": {"Ge": 2.36, "Sb": 2.8, "Se": -1.74, "Te": -1.26}}, "run_times": ["r²SCAN+rVV10 relaxation, perturbation theory with a field and Allen–Feldman sums in our DFT code (99 atoms): 1,107 s on 16 vCPUs (AMD EPYC)."]}